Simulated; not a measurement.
{"formula": "Sc7In", "space_group": "Fm-3m", "property": "plasma frequency and Fermi velocity", "method": {"name": "r²SCAN", "program": "The DFT code and BoltzTraP2 26.3.1", "known_error": "In our tests on 28 metals, its plasma frequencies missed the measured ones by 13% in the median and were mostly too high, most of all in the magnets Fe and FeSn, at 1.7 and 2.6 times the measured."}, "notes": ["BoltzTraP2 interpolated the bands from 104 irreducible k-points. The sums over the Fermi surface are at 300 K, without spin–orbit coupling. The plasma frequency is Drude's, unscreened. All electrons are taken to have one mean free path λ, which isn't calculated. Correlations that make electrons heavier are left out."], "values": {"plasma_frequency_eV": 2.31, "rms_fermi_velocity_1e5_m_per_s": 2.51, "resistivity_times_mean_free_path_1e-16_ohm_m2": 23.8}, "structure": {"cell": {"a": 9.185}, "sites": [["Sc", "4a", 0, 0, 0], ["Sc", "24d", 0, 0.25, 0.25], ["In", "4b", 0.5, 0.5, 0.5]], "relaxed_in": "r²SCAN", "starting_structure": "a calculated one from the Alexandria database"}, "ground_state": {"method": "r²SCAN", "program": "dft", "energy_above_hull_meV_per_atom": 99, "magnetic_order": "none"}, "notes_on_the_results": {"notes": ["On their own k-mesh, these sums have 0.79 states per eV and atom at the Fermi level."]}, "run_times": {"this_property": ["r²SCAN single point with band energies, 3 runs (8 atoms, 6×6×6 k-mesh): from 9 s (bands at 20 k-points) to 20 s (bands at 104 k-points) on 4 vCPUs (AMD EPYC), summing to 41 s.", "r²SCAN single point with band energies, 2 runs (8 atoms, 6×6×6 k-mesh, bands at 320 k-points): 7 to 11 s each on 16 vCPUs (AMD EPYC).", "BoltzTraP2, band interpolation and Boltzmann transport, 3 runs (8 atoms, 10 bands): from 6 s (20 irreducible k-points) to 6 s (104 irreducible k-points) on 4 vCPUs (AMD EPYC), summing to 18 s.", "Together these used 8.7 vCPU-minutes."]}}